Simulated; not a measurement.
{"formula": "Pt2Ag2B", "space_group": "P4/mbm", "property": "plasma frequency and Fermi velocity", "method": {"name": "r²SCAN", "program": "The DFT code and BoltzTraP2 26.3.1", "known_error": "In our tests on 28 metals, its plasma frequencies missed the measured ones by 13% in the median and were mostly too high, most of all in the magnets Fe and FeSn, at 1.7 and 2.6 times the measured."}, "notes": ["BoltzTraP2 interpolated the bands from 140 irreducible k-points. The sums over the Fermi surface are at 300 K, without spin–orbit coupling. The plasma frequency is Drude's, unscreened. All electrons are taken to have one mean free path λ, which isn't calculated. Correlations that make electrons heavier are left out."], "values": {"plasma_frequency_eV": 4.49, "rms_fermi_velocity_1e5_m_per_s": 9.46, "resistivity_times_mean_free_path_1e-16_ohm_m2": 23.9, "lowest_plasma_frequency_eV": 3.68, "highest_plasma_frequency_eV": 5.77, "resistivity_times_mean_free_path_along_best_axis_1e-16_ohm_m2": 14.8, "resistivity_times_mean_free_path_along_worst_axis_1e-16_ohm_m2": 34.7}, "structure": {"cell": {"a": 5.591, "c": 4.9}, "sites": [["Pt", "4g", 0.1655, 0.6655, 0], ["Ag", "4h", 0.3286, 0.8286, 0.5], ["B", "2a", 0, 0, 0]], "relaxed_in": "r²SCAN", "starting_structure": "a calculated one from the Open Quantum Materials Database"}, "ground_state": {"method": "r²SCAN", "program": "dft", "energy_above_hull_meV_per_atom": 0, "magnetic_order": "none"}, "notes_on_the_results": {"notes": ["The plasma frequency is 3.68 eV in the ab plane and 5.77 along c, with a root mean square of 4.49. On their own k-mesh, these sums have 0.13 states per eV and atom at the Fermi level.", "The resistivity times λ is 34.7 × 10⁻¹⁶ Ω m² in the ab plane and 14.8 along c, with a harmonic mean of 23.9."]}, "run_times": {"this_property": ["r²SCAN single point with band energies (10 atoms, 288 k-points, bands at 60 k-points): 15 s on 4 vCPUs (AMD EPYC).", "r²SCAN single point with band energies, 2 runs (10 atoms, 288 k-points): 9 s (bands at 140 k-points) and 15 s (bands at 320 k-points) on 16 vCPUs (AMD EPYC).", "BoltzTraP2, band interpolation and Boltzmann transport, 2 runs (10 atoms): 8 s (4 bands, 60 irreducible k-points) and 10 s (5 bands, 140 irreducible k-points) on 4 vCPUs (AMD EPYC).", "Together these used 8.6 vCPU-minutes."]}}